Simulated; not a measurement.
{"formula": "Ba6BiAs2P", "space_group": "P2_1/c", "property": "Bader charges", "method": {"name": "r²SCAN+rVV10, with Bader's analysis of the density", "program": "our DFT code", "known_error": "In our tests on over 100 crystals, our DFT code's and VASP's mean charges of an element differed by 0.01 e in the median, and by about 0.3 e at most, in perchlorates, where our DFT code's match a calculation with all the electrons."}, "notes": ["A Bader charge is not an oxidation state: in a salt it's usually smaller, and in an alloy it also counts how the atoms share the space.", "Our own script averages the atoms' charges, and gives any maximum of the density on a bond between two like atoms of a non-metal or metalloid to those atoms.", "The values leave out spin–orbit coupling.", "The remaining notes are on the crystal's structure and ground state.", "Without spin–orbit coupling, the gap in r²SCAN+rVV10 of a compound of Pb, Bi or Po can be far wider than the real one, as it is in PbTe and Bi₂Te₃.", "With spin–orbit coupling a gap in r²SCAN+rVV10 is usually too narrow, so it needn't be nearer the real one than the gap without."], "structure": {"cell": {"a": 8.336, "b": 8.819, "c": 14.02, "beta": 123.67}, "sites": [["Ba", "4e", 0.1339, 0.16, 0.4561], ["Ba", "4e", 0.2081, 0.7064, 0.3882], ["Ba", "4e", 0.4226, 0.109, 0.2631], ["Bi", "2a", 0, 0, 0], ["As", "4e", 0.2077, 0.0631, 0.7232], ["P", "2d", 0.5, 0, 0.5]], "relaxed_in": "r²SCAN+rVV10", "starting_structure": "a calculated one from the Alexandria database"}, "values": {"mean_charges_e": {"Ba": 1.26, "Bi": -1.83, "As": -1.91, "P": -1.94}, "mean_basin_volumes_Å3": {"Ba": 34.2, "Bi": 66.7, "As": 55.1, "P": 46.4}}, "ground_state": {"method": "r²SCAN+rVV10", "program": "our DFT code", "energy_above_hull_meV_per_atom": 106, "magnetic_order": "none"}, "run_times": {"this_property": ["Our DFT code, r²SCAN+rVV10 single point with Bader charges (20 atoms, 54 k-points): 27 s on 16 vCPUs (AMD EPYC)."]}}